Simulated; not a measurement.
{"formula": "SrMg2Hf2O7", "space_group": "I4/mmm", "property": "effective masses", "method": {"name": "r²SCAN without spin–orbit coupling or phonons, as the bare bands' conductivity masses, averaged over each edge's carriers at 300 K", "program": "The DFT code and BoltzTraP2 26.3.1", "known_error": "In our tests against HSE06 with spin–orbit coupling, r²SCAN's mean masses were 8% off for the electrons of 12 semiconductors and 13% off for the holes of nine, which were mostly too light."}, "notes": ["A carrier's mass is the harmonic mean over directions.", "The distance to the next band is the least at one k-point, among the states within 0.1 eV of the edge.", "Values are capped at 50 mₑ. A heavier mass is only rough, and the interpolation's noise can make it far too light.", "Coordinates of k are in the reciprocal axes of the conventional cell.", "The remaining notes are on the crystal's structure and ground state.", "The gap in r²SCAN is typically 20 to 30% too narrow, by our tests."], "structure": {"cell": {"a": 4.136, "c": 17.422}, "sites": [["Sr", "2a", 0, 0, 0], ["Mg", "4d", 0, 0.5, 0.25], ["Hf", "4e", 0, 0, 0.3838], ["O", "2b", 0, 0, 0.5], ["O", "4e", 0, 0, 0.263], ["O", "8g", 0, 0.5, 0.1196]], "relaxed_in": "r²SCAN", "starting_structure": "a calculated one from the Alexandria database"}, "values": {"electron_mass_mₑ": 0.58, "electron_masses_by_direction_mₑ": {"in the ab plane": 0.4, "along c": 5.5}, "electron_density_of_states_mass_mₑ": 1.0, "effective_density_of_conduction_states_at_300_K_per_cm3": 2.5e+19, "conduction_bottom_at": "Γ", "distance_to_the_next_conduction_band_eV": 0.0, "hole_mass_mₑ": 1.8, "hole_masses_by_direction_mₑ": {"in the ab plane": 1.2, "along c": "over 50"}, "hole_density_of_states_mass_mₑ": 3.8, "effective_density_of_valence_states_at_300_K_per_cm3": 1.8e+20, "valence_top_at": "zone-boundary point k = (0.5, 0.5, 0)", "distance_to_the_next_valence_band_eV": 0.01}, "ground_state": {"method": "r²SCAN", "program": "dft", "energy_above_hull_meV_per_atom": 74, "magnetic_order": "none"}, "notes_on_the_results": {"notes": ["Holes, whose edge lies at the zone-boundary point k = (0.5, 0.5, 0): 1.19 mₑ in the ab plane and 4100 along c, with a harmonic mean of 1.78. Their density-of-states mass, with all bands and valleys, is 3.76 mₑ. At the edge's own wavevector, the next band lies 0.04 eV lower. Among the states within 0.1 eV of the edge, that vertical distance falls to about 0.01 eV."]}, "run_times": {"this_property": ["r²SCAN single point with band energies, 2 runs (12 atoms, 64 k-points): 9 s (bands at 1 k-point) and 10 s (bands at 48 k-points) on 4 vCPUs (AMD EPYC).", "r²SCAN single point with band energies, 5 runs (12 atoms, 64 k-points): from 9 s (bands at 138 k-points) to 23 s (bands at 320 k-points) on 16 vCPUs (AMD EPYC), summing to 79 s.", "BoltzTraP2, band interpolation and Boltzmann transport (12 atoms, 6 bands, 585 irreducible k-points): 23 s on 4 vCPUs (AMD EPYC).", "Together these used 24 vCPU-minutes."]}}